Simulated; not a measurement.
{"property": "segregation of a dopant, solute or vacancy to a planar fault", "host": "Os", "host_structure": "hcp", "fault": "I2 stacking fault on (0 0 0 1)", "guest": "As on a site of Os", "series": ["Guests on sites of Os at the I2 stacking fault on (0 0 0 1) in hcp Os"], "definition": "A segregation energy is that of the cell with the guest at a site, less that with it at the reference, 11.9 Å from the fault's middle. A negative one means that the fault binds the guest.", "method": "r²SCAN, with plane waves and PAW, in a fixed periodic cell of 144 sites, in which the faults lie 26 Å apart and the guest 9.5 Å from its images. The learned potential PET-MAD, which knows no charge, relaxed 15 starts, with the guest or its neighbours pushed off each site. r²SCAN relaxed every atom, from each ideal site, keeping each start's symmetry. The plane waves faded out smoothly about a cutoff of 540 eV, with Gaussian smearing of 0.2 eV, and energies are taken to zero width. It was relaxed on 4×4×1 k-points, and its energy is on 7×7×2. The DFT code's search for lower electronic states ran on each final structure, on the coarser mesh, and included magnetic ones. PBEsol and RPBE repeated the main sites as single points on r²SCAN's structures, at 330 and 330 eV. The structures were scaled by 0.997 for PBEsol and 1.010 for RPBE, which brings the pure host to that functional's own volume. There is no spin–orbit coupling, and no vibration or temperature. Neighbours are listed out to 3.26 Å, or to 1.22 times the nearest one's distance if that is more.", "known_errors": "No segregation energy has been checked directly. The changes that they imply in an intrinsic fault's energy missed their check against four measured alloys of Cu and Ag, with 5 to 10% of solute: all fell, as measured, but the median error was 75% (8 mJ/m²), and the three of Cu fell too far. Wider or longer cells, or denser k-meshes, moved the energies of ten substitutional solutes in nonmagnetic elemental metals by 0.005 eV (5%) on average, and at most by 0.02. Larger cells weren't tried in compounds. A search with three times the starts and no symmetry changed one of 13 cases drawn at random, none of them an interstitial, by over 0.01 eV. That was Ni in TiN, by 0.06, which can leave its site in several directions. A metal's expansion is an estimate, corrected by the finer mesh's stress and a guessed stiffness, and can differ by 0.05 Å from its relaxed structure's.", "doubts": ["Some of these results are doubtful; see the notes after them."], "segregation_energy_on_the_site_nearest_the_fault's_middle_eV": {"r2SCAN": -0.788, "PBEsol": -0.717, "RPBE": -0.732}, "agreement": "The methods agree on the sign. They span 0.071, or 10% of their mean size.", "sites": [{"height_ang": -1.13, "segregation_energy_eV": {"r2SCAN": -0.788, "PBEsol": -0.717, "RPBE": -0.732}, "r2SCAN": {"without_the_guest": {"stacking": "cubic", "neighbours_ang": "3 Os at 2.678, 6 Os at 2.738, 3 Os at 2.753", "bader_charge_e": -0.02}, "neighbours_ang": "1 Os at 2.717, 2 Os at 2.724, 3 Os at 2.775, 4 Os at 2.820, 2 Os at 2.826", "move_off_the_site_ang": 0.04, "bader_charge_e": -0.03, "segregation_on_the_coarser_mesh_eV": -0.809}}, {"height_ang": -3.29, "segregation_energy_eV": {"r2SCAN": -0.277, "PBEsol": -0.252, "RPBE": -0.26}, "r2SCAN": {"without_the_guest": {"stacking": "hexagonal", "neighbours_ang": "3 Os at 2.661, 3 Os at 2.678, 6 Os at 2.738", "bader_charge_e": 0.02}, "neighbours_ang": "6 Os at 2.731, 6 Os at 2.764", "move_off_the_site_ang": 0.05, "bader_charge_e": 0.02, "segregation_on_the_coarser_mesh_eV": -0.289}}, {"height_ang": -5.43, "segregation_energy_eV": {"r2SCAN": 0.063}, "r2SCAN": {"without_the_guest": {"stacking": "hexagonal", "neighbours_ang": "3 Os at 2.661, 3 Os at 2.684, 6 Os at 2.738", "bader_charge_e": 0.0}, "neighbours_ang": "3 Os at 2.694, 3 Os at 2.704, 2 Os at 2.769, 4 Os at 2.774", "move_off_the_site_ang": 0.01, "bader_charge_e": 0.03, "segregation_on_the_coarser_mesh_eV": 0.054}}, {"height_ang": -9.76, "segregation_energy_eV": {"r2SCAN": -0.041}, "r2SCAN": {"without_the_guest": {"stacking": "hexagonal", "neighbours_ang": "6 Os at 2.675, 6 Os at 2.738", "bader_charge_e": 0.0}, "neighbours_ang": "6 Os at 2.706, 6 Os at 2.772", "move_off_the_site_ang": 0.0, "bader_charge_e": 0.02, "segregation_on_the_coarser_mesh_eV": -0.021}}, {"height_ang": -11.91, "role": "the reference", "stands_at_eV": 0.0, "r2SCAN": {"without_the_guest": {"stacking": "hexagonal", "neighbours_ang": "3 Os at 2.673, 3 Os at 2.678, 6 Os at 2.738", "bader_charge_e": 0.0}, "neighbours_ang": "3 Os at 2.690, 3 Os at 2.717, 6 Os at 2.773", "move_off_the_site_ang": 0.02, "bader_charge_e": 0.02}}], "change_in_the_fault's_energy_for_each_percent_of_those_sites_mJ_per_m2": {"about": "It's an estimate for dilute guests spread at random, with no segregation. One part sums the energies on the 6 atomic planes of Os nearest the fault, and is uncertain by about 6.1, from the reference alone. The other is from the fault's own stress, as each per cent changes the lattice by +0.029%, taken as alike along all axes.", "r2SCAN": -48.0, "its_parts": {"from_the_sites": -49.5, "from_the_lattice": 1.5}}, "relaxation_volume_at_the_reference_from_the_cell's_pressure_r2SCAN_ang3": 1.2, "clean_fault_r2SCAN": {"energy_mJ_per_m2": 810, "expansion_along_the_normal_ang": 0.08, "volume_for_each_site_ang3": 14.06}, "perfect_crystal_r2SCAN": {"space_group": "P6_3/mmc (194)", "unstrained_cell_to_which_the_indices_refer": {"a_ang": 2.738, "b_ang": 2.738, "c_ang": 4.318, "alpha": 90.0, "beta": 90.0, "gamma": 120.0}, "bulk_modulus_at_fixed_shape_and_sites_GPa": 427}, "structures_r2SCAN": {"about": "The atoms are those nearest the guest, in Å from it, with z along the fault's normal.", "cell_ang": [[8.214, -4.743, 0.0], [0.0, 9.485, 0.0], [-1.369, -0.79, 25.987]], "at_a_height_of_-1.13_ang": ["As 0.000 0.000 0.000", "Os -1.367 -0.789 -2.211", "Os 0.003 1.587 -2.214", "Os 1.375 -0.791 -2.214", "Os 0.003 -1.630 2.244", "Os -1.410 0.817 2.244", "Os 1.418 0.819 2.244", "Os 1.394 2.449 -0.028", "Os 2.818 -0.017 -0.028", "Os 1.423 -2.435 -0.030", "Os -1.397 2.450 -0.030", "Os -1.427 -2.439 -0.029", "Os -2.826 -0.017 -0.029", "Os -2.715 -1.567 2.199", "Os 2.721 -1.569 2.197", "Os 0.002 3.140 2.197", "Os 0.002 -3.144 -2.192", "Os -2.721 1.574 -2.192", "Os 2.727 1.574 -2.194", "Os 0.002 0.001 -4.340", "Os -1.368 -0.790 4.379", "Os 0.000 1.579 4.379", "Os 1.367 -0.790 4.379", "Os -1.340 -3.934 2.217", "Os -4.077 0.807 2.217", "Os 1.350 -3.937 2.215", "Os -2.735 3.138 2.215", "Os -1.366 3.955 -2.214", "Os 2.742 -3.160 -2.214", "Os 4.111 -0.789 -2.215"], "at_the_reference": ["As 0.000 0.000 0.000", "Os 1.379 0.796 2.166", "Os -0.001 -1.594 2.168", "Os -1.381 0.796 2.168", "Os 0.001 -1.588 -2.204", "Os -1.375 0.795 -2.204", "Os 1.379 0.796 -2.204", "Os -1.397 -2.394 -0.017", "Os -2.772 -0.013 -0.017", "Os 1.399 -2.394 -0.017", "Os -1.374 2.409 -0.017", "Os 1.376 2.409 -0.017", "Os 2.774 -0.013 -0.017", "Os -2.734 -1.579 2.139", "Os 2.734 -1.579 2.139", "Os 0.000 3.157 2.139", "Os -2.732 -1.577 -2.177", "Os 2.734 -1.578 -2.177", "Os 0.001 3.157 -2.177", "Os 0.000 0.000 4.282", "Os 0.002 0.001 -4.318", "Os -1.366 -3.954 2.149", "Os 1.366 -3.954 2.148", "Os -4.108 0.794 2.149", "Os -2.741 3.160 2.148", "Os 1.370 -3.955 -2.185", "Os -2.740 3.163 -2.185", "Os 2.743 3.163 -2.186", "Os 4.111 0.794 -2.186", "Os 0.001 -4.737 -0.016"]}, "notes_on_the_results": {"doubts": ["The two farthest sites differ by 0.041 eV, or 5% of the largest energy near the fault, so the reference is that uncertain."]}, "run_times": ["r²SCAN relaxation of the perfect crystal, in the DFT code (2 atoms): 24 s on 8 vCPUs (AMD EPYC).", "r²SCAN relaxation of a fault, with single points of it and of the perfect crystal, in the DFT code (12 atoms): 602 s on 16 vCPUs (AMD EPYC 9755).", "a search of a guest's sites and forms on the learned potential PET-MAD (144 atoms): 65 s on 16 vCPUs (AMD EPYC).", "r²SCAN runs of the wide cell without a guest, in the DFT code, 2 runs (144 atoms): 232 to 1,464 s each on 16 vCPUs (AMD EPYC, AMD EPYC 9755).", "r²SCAN relaxation and single point of a guest at one site, in the DFT code, 5 runs (144 atoms): 3,195 to 7,259 s each on 16 vCPUs (AMD EPYC, AMD EPYC 9755, Intel Xeon 6975P-C, Intel Xeon Platinum 8488C).", "PBEsol search for the perfect crystal's volume, in the DFT code (2 atoms): 12 s on 8 vCPUs (AMD EPYC).", "PBEsol single points on r²SCAN's structures, in the DFT code, 3 runs (144 atoms): 976 to 2,590 s each on 16 vCPUs (Intel Xeon).", "RPBE search for the perfect crystal's volume, in the DFT code (2 atoms): 15 s on 8 vCPUs (AMD EPYC).", "RPBE single points on r²SCAN's structures, in the DFT code, 3 runs (144 atoms): 827 to 1,605 s each on 16 vCPUs (AMD EPYC, AMD EPYC 9755)."]}